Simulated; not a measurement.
{"formula": "BaPd5", "space_group": "P6/mmm", "property": "surface energy and work function", "of": {"face": "(0 0 0 1)", "termination": "half a plane of BaPd2, with 3 Pd at 2.18 Å beneath it as cut"}, "method": {"name": "r²SCAN on a slab", "program": "dft", "known_error": "In our r²SCAN tests, work functions were 0.2 eV too low on average and up to 0.7 (37 faces of 16 crystals), and five elements' mean surface energies within 21% of measurement; compounds' are untested."}, "notes": ["The surface stress is rough: in our test on one face of a metal, it went from 0.8 to 1.9 N/m with the mesh and the thickness.", "The cut leaves half of one plane on each side, and a face that ends in a whole plane can have very different values.", "The cut breaks 33.8 Ba–Pd (3.20 to 3.53 Å) and 26.3 Pd–Pd (2.70 to 3.20 Å) bonds per nm², for the two new faces together.", "The slab is bare and stoichiometric. A learned potential (PET-OMat) chose its cut and starting positions, from which r²SCAN relaxed it. A reconstruction may have been missed, and no other thickness was tried."], "values": {"surface_energy_J_per_m2": 1.49, "work_function_eV": 3.31, "tensile_surface_stress_averaged_over_directions_N_per_m": 1.7, "outer_atoms_move_out_from_slab_middle_A": {"Ba": -0.33, "Pd": -0.11}}, "structure": {"cell": {"a": 5.547, "c": 4.354}, "sites": [["Ba", "1a", 0, 0, 0], ["Pd", "2c", "1/3", "2/3", 0], ["Pd", "3g", 0.5, 0, 0.5]], "relaxed_in": "r²SCAN", "starting_structure": "a calculated one from the Materials Project", "slab": {"atoms": 48, "thickness_A": 17.4, "surface_cell": {"a": 5.55, "b": 9.61, "gamma": 90.0}}}, "ground_state": {"method": "r²SCAN", "program": "dft", "energy_above_hull_meV_per_atom": 0, "magnetic_order": "none"}, "notes_on_the_results": {"notes": ["Another cut of this face gives 1.4 J/m², as the mean of its two sides."]}, "run_times": {"this_property": ["The learned potential PET-OMat, first guess at the structure, which DFT may not use (6 atoms): 8 s on 4 vCPUs (AMD EPYC).", "The learned potential PET-OMat, screening and relaxations of candidate slabs, 3 runs (at most 112 atoms): from 43 s (1 face) to 2.4 min (12 faces) on 16 vCPUs, summing to 4.1 min.", "r²SCAN relaxation in a fixed cell, 7 runs (cell with vacuum): from 22 s (24 atoms, 49 k-points, 4 steps) to 4.7 min (60 atoms, 24 k-points, 5 steps) on 16 vCPUs, summing to 13 min.", "r²SCAN single point, 10 runs: from 20 s (24 atoms, 100 k-points, cell with vacuum) to 4.8 min (60 atoms, 48 k-points, cell with vacuum) on 16 vCPUs (AMD EPYC), summing to 17 min.", "r²SCAN single point, 3 runs (6 atoms): from 14 s (1,500 k-points) to 47 s (2,100 k-points) on 4 vCPUs (AMD EPYC), summing to 1.8 min.", "Together these used 9.3 vCPU-hours.", "These runs were for 7 cuts of its faces together."]}}